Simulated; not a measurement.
{"formula": "AuScSnS3", "space_group": "Pnma", "property": "Bader charges", "method": {"name": "r²SCAN, with Bader's analysis of the density", "program": "our DFT code", "known_error": "In our tests on over 100 crystals, our DFT code's and VASP's mean charges of an element differed by 0.01 e in the median, and by about 0.3 e at most, in perchlorates, where our DFT code's match a calculation with all the electrons."}, "notes": ["Sites are numbered by element in the order of the structure's list, and are given only where an element's atoms differ by 0.05 e or more.", "A Bader charge is not an oxidation state: in a salt it's usually smaller, and in an alloy it also counts how the atoms share the space.", "Our own script averages the atoms' charges, and gives any maximum of the density on a bond between two like atoms of a non-metal or metalloid to those atoms.", "The values leave out spin–orbit coupling."], "caution": "The crystal's structure or ground state is in some doubt; see the notes after the results.", "structure": {"cell": {"a": 9.774, "b": 3.814, "c": 14.372}, "sites": [["Au", "4c", 0.1848, 0.25, 0.145], ["Sc", "4c", 0.1549, 0.25, 0.4577], ["Sn", "4c", 0.0329, 0.25, 0.7997], ["S", "4c", 0.0055, 0.25, 0.606], ["S", "4c", 0.1716, 0.25, 0.9852], ["S", "4c", 0.2785, 0.25, 0.2929]], "relaxed_in": "r²SCAN", "starting_structure": "a calculated one from the Open Quantum Materials Database"}, "values": {"mean_charges_e": {"Au": -0.01, "Sc": 1.88, "Sn": 1.16, "S": -1.01}, "charges_of_unlike_sites_e": {"S1": -1.23, "S2": -0.95, "S3": -0.85}, "mean_basin_volumes_Å3": {"Au": 24.7, "Sc": 10.4, "Sn": 20.8, "S": 26.0}}, "ground_state": {"method": "r²SCAN", "program": "our DFT code", "energy_above_hull_meV_per_atom": 31, "magnetic_order": "none"}, "notes_on_the_results": {"notes": ["The remaining notes are on the crystal's structure and ground state.", "In r²SCAN, a gap as narrow as this crystal's is often half the real one, or less."]}, "run_times": {"this_property": ["Our DFT code, r²SCAN single point with Bader charges (24 atoms, 72 k-points): 18 s on 16 vCPUs (Intel Xeon)."]}}